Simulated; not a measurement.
{"formula": "LaFe3(BO3)4", "space_group": "R32", "property": "surface energy and band edges", "of": {"face": "(1 1 -2 3)", "terminations": ["O, with half a plane of O at 0.15 Å, La (out of LaO) at 0.36 Å, half a plane of B at 0.48 Å, half a plane of O at 0.79 Å, O at 1.08 Å, BO at 1.25 Å, half a plane of Fe at 1.37 Å, O (out of 3 O) at 1.89 Å and O at 2.26 Å beneath it as cut", "2 O (out of 3 O), with B at 0.32 Å, half a plane of Fe at 0.44 Å, O at 0.84 Å, half a plane of O at 0.97 Å, Fe at 1.23 Å, half a plane of B at 1.33 Å, O (out of LaO) at 1.52 Å, half a plane of O at 1.66 Å and 3 O at 2.24 Å beneath it as cut"]}, "method": {"name": "r²SCAN+U (U = 2.5 eV on Fe) on a slab, with HSE06 for the band edges that are marked so", "program": "dft", "known_error": "Magnets with a gap are untested, and on ten faces of other crystals ionisation energies were on average 0.8 eV too low in r²SCAN and 0.4 eV off in HSE06, and up to 1.7 and 1.1 too low. No slab in those tests had a U."}, "notes": ["The slab was started in the crystal's magnetic order, and no other was tried at the face.", "The band edges are the crystal's own, and leave out the face's states in the gap, which either side may hold.", "The moments are sizes, for each element's outermost atoms, however deep those lie. Each is within a sphere whose radius is about 0.4 of its atom's shortest bond, so a change in that bond at the face changes the value by that alone.", "The cut isn't flat, but goes round some atoms.", "The cut breaks 9.9 Fe–O (1.96 to 2.07 Å) and 3.3 La–O (2.44 Å) bonds per nm², for the two new faces together.", "The slab's two sides differ, so its energy and stress are their means, and any pair of numbers is in the order of the terminations.", "With a U, the d or f electrons at a face may have several states, and no other was sought.", "The slab is bare and stoichiometric. A learned potential (PET-OMat) chose its cut and starting positions, from which r²SCAN+U relaxed it, with its middle held. A reconstruction may have been missed.", "The remaining notes are on the crystal's structure and ground state.", "In our tests on oxides, the gap in r²SCAN with a U missed measured ones by 0.5 eV on average, and was about as often too wide as too narrow.", "r²SCAN+U can choose the wrong magnetic order, or give one to a crystal that really has none."], "structure": {"cell": {"a": 9.643, "c": 7.686}, "sites": [["La", "3a", 0, 0, 0], ["Fe", "9d", 0.5507, 0, 0], ["B", "3b", 0, 0, 0.5], ["B", "9e", 0.4458, 0, 0.5], ["O", "9e", 0.5891, 0, 0.5], ["O", "9e", 0.8565, 0, 0.5], ["O", "18f", 0.026, 0.2163, 0.1879]], "relaxed_in": "r²SCAN+U (U = 2.5 eV on Fe)", "starting_structure": "a measured one from the Crystallography Open Database", "slab": {"atoms": 320, "thickness_A": 18.1, "surface_cell": {"a": 12.26, "b": 15.6, "gamma": 72.6}}}, "values": {"mean_surface_energy_J_per_m2": 0.98, "ionisation_energy_eV": [6.49, 6.96], "electron_affinity_eV": [3.89, 4.35], "ionisation_energy_hse06_eV": [7.3, 7.73], "electron_affinity_hse06_eV": [3.6, 4.04], "filled_surface_states_above_valence_top_eV": 0.54, "empty_surface_states_below_conduction_bottom_eV": 0.61, "mean_tensile_surface_stress_averaged_over_directions_N_per_m": 0.9, "outer_atoms_move_out_from_slab_middle_A": [{"O": 0.13}, {"O": -0.19}], "moment_within_spheres_of_topmost_atoms_μB": [{"Fe": 3.93}, {"Fe": 3.76}], "their_moment_within_spheres_in_the_crystal_μB": [{"Fe": 4.03}, {"Fe": 4.03}]}, "ground_state": {"method": "r²SCAN+U", "program": "dft", "energy_above_hull_meV_per_atom": 15, "magnetic_order": "antiferromagnetic"}, "notes_on_the_results": {"notes": ["Another cut of this face gives 1.01 J/m², as the mean of its two sides."]}, "run_times": {"this_property": ["The learned potential PET-OMat, first guess at the structure, which DFT may not use (40 atoms): 11 s on 4 vCPUs (AMD EPYC).", "The learned potential PET-OMat, screening and relaxations of candidate slabs, 5 runs: from 9 s (at most 96 atoms) to 13 min (at most 200 atoms, 8 faces) on 16 vCPUs, summing to 28 min.", "r²SCAN+U single point, 18 runs (spin-polarised): from 13 s (40 atoms, 45 k-points) to 8.4 min (320 atoms, 4 k-points, cell with vacuum) on 16 vCPUs, summing to 43 min.", "r²SCAN+U relaxation in a fixed cell, 6 runs (spin-polarised, cell with vacuum): from 62 s (120 atoms, 4 k-points, 7 steps) to 16 min (200 atoms, 4 k-points, 9 steps) on 16 vCPUs, summing to 32 min.", "r²SCAN+U relaxation in a fixed cell, 2 runs (320 atoms, 4 k-points, spin-polarised, cell with vacuum): 6.0 min (6 steps) and 6.2 min (7 steps) on 32 vCPUs (AMD EPYC).", "r²SCAN+U single point with band energies, 4 runs (spin-polarised): from 10 s (40 atoms, 3×3×3 k-mesh, bands at 1 k-point) to 17 min (320 atoms, 4 k-points, bands at 14 k-points, cell with vacuum) on 16 vCPUs, summing to 39 min.", "r²SCAN+U single point with band energies (320 atoms, 4 k-points, bands at 14 k-points, spin-polarised, cell with vacuum): 35 min on 32 vCPUs (Intel Xeon).", "HSE06 single point with band energies (40 atoms, 3×3×3 k-mesh, bands at 2 k-points, spin-polarised): 92 s on 16 vCPUs (Intel Xeon).", "HSE06 single point, 4 runs (spin-polarised, cell with vacuum): from 1.8 min (80 atoms, 4 k-points) to 4.8 min (120 atoms, 2 k-points) on 16 vCPUs, summing to 13 min.", "Together these used 67 vCPU-hours.", "These runs were for 4 cuts of its faces together."]}}